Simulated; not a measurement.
{"formula": "Sr3SnO", "space_group": "Pm-3m", "property": "quasiparticle band gap", "method": {"name": "G₀W₀ from HSE06, without phonons or spin–orbit coupling", "program": "dft", "known_error": "We have no test from so narrow a gap in HSE06, and in our tests on six crystals whose gaps in r²SCAN are too narrow to start from, G₀W₀ from HSE06 without spin–orbit coupling was 0.1 to 0.5 eV wider than the measured gap."}, "notes": ["Spin–orbit coupling on Sn can narrow the gap by tenths of an eV or more where its p or d states form a band edge, above all a degenerate one.", "The DFT code gives the quasiparticle levels, and our own scripts extrapolate them in plane waves and k-points and interpolate them onto a denser mesh of k-points."], "caution": "Some of these results are doubtful; see the notes after them.", "structure": {"cell": {"a": 5.122}, "sites": [["Sr", "3c", 0, 0.5, 0.5], ["Sn", "1a", 0, 0, 0], ["O", "1b", 0.5, 0.5, 0.5]], "relaxed_in": "r²SCAN+rVV10", "starting_structure": "a calculated one from the Materials Project"}, "values": {"band_gap_eV": 0.38, "gap_type": "direct", "valence_top_at": "Γ", "conduction_bottom_at": "Γ", "least_direct_gap_eV": 0.38, "numerical_error_eV": 0.06, "quasiparticle_weight_at_valence_top": 0.73, "quasiparticle_weight_at_conduction_bottom": 0.73, "gap_between_the_same_states_in_HSE06_eV": 0.15, "gap_between_the_same_states_with_bare_exchange_eV": 3.7, "band_gap_with_spin_orbit_eV": null}, "ground_state": {"method": "r²SCAN+rVV10", "program": "dft", "energy_above_hull_meV_per_atom": 0, "band_gap_eV": 0.0, "band_gap_with_spin_orbit_eV": 0.0, "magnetic_order": "none"}, "notes_on_the_results": {"notes": ["On 256 k-points, with the screening and the empty bands cut off at 100 eV, G₀W₀'s gap is an unconverged 0.32 eV. Extrapolating the mesh, from 125 and 256 points, changes that by −0.02 eV. Extrapolating the basis, by runs with harder PAW files and cutoffs of up to 400 eV on a coarser mesh, and by a remainder that is fitted to higher cutoffs in small cells, changes it by +0.08 eV. The numerical error is about ±0.06 eV, mostly from the basis.", "A gap as narrow as HSE06's screens too strongly, and one step of GW from it is unreliable.", "The gap with spin–orbit coupling isn't given. The coupling's effect is taken from r²SCAN's band edges, and without a hybrid the crystal has hardly any gap.", "The remaining notes are on the crystal's structure and ground state.", "The ground state's bands, in r²SCAN+rVV10, touch or overlap only slightly, and that functional can close a real gap."]}, "run_times": {"this_property": ["G₀W₀@HSE06 quasiparticle energies with their ground state, 3 runs (5 atoms, 330 bands, 100 eV screening cutoff): from 53 s (4 k-points) to 16 min (5×5×5 k-mesh) on 4 vCPUs, summing to 19 min.", "G₀W₀@HSE06 quasiparticle energies with their ground state, 4 runs (5 atoms): from 3.5 min (4 k-points, 676 bands, 165 eV screening cutoff) to 11 min (256 k-points, 330 bands, 100 eV screening cutoff) on 16 vCPUs, summing to 26 min.", "r²SCAN+rVV10 single point with band energies (5 atoms, 500 k-points, bands at 23 k-points): 9 s on 4 vCPUs (Intel Xeon).", "r²SCAN single point, 2 runs (5 atoms): 2 s (5×5×5 k-mesh) and 3 s (686 k-points) on 4 vCPUs (AMD EPYC).", "r²SCAN single point with band energies, 3 runs (5 atoms, 500 k-points): from 3 s (bands at 2 k-points) to 25 s (bands at 204 k-points) on 4 vCPUs, summing to 40 s.", "Together these used 8.3 vCPU-hours."]}}